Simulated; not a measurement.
{"material": "amorphous Si₈₀B₂₀ oxynitride with 50% N", "nominal_atomic_percent": {"B": 7.94, "N": 30.16, "O": 30.16, "Si": 31.75}, "how_its_cells_were_made": "The learned potential PET-MAD-S 1.6 cooled 6 melts of about 99 atoms (starting temperature 3900 to 4400 K) at 110 to 120 K/ps, with its pressure corrected to DFT's, to 45% of their starting temperature, and then to 300 K in a few ps. VASP, in r²SCAN+rVV10 without spin, then relaxed each glass's atoms and volume at 0 K. Springs kept the hot anions from pairing. So fast a quench leaves more disorder than a real glass has, and the composition may really crystallise or unmix.", "caution": "Some of these results are doubtful; see the notes after them.", "cell": "Number 6 of 6. One cell's values scatter about the glass's.", "atoms_in_the_cell": {"B": 8, "N": 30, "O": 31, "Si": 32}, "structure": {"method": "A learned potential's quench, last relaxed in r²SCAN+rVV10 by our DFT code.", "cubic_cell_side_angstrom": 11.057, "positions_angstrom": {"B": [[8.0, 7.48, 7.79], [0.05, 0.5, 7.48], [0.52, 10.18, 1.73], [3.32, 8.47, 4.15], [1.32, 7.33, 10.36], [2.84, 0.97, 5.9], [10.06, 1.44, 10.42], [7.04, 8.45, 3.92]], "N": [[5.35, 5.19, 5.42], [8.32, 10.52, 5.72], [7.15, 0.82, 3.4], [3.94, 7.69, 5.19], [6.18, 9.58, 4.2], [6.87, 2.16, 1.27], [3.17, 3.65, 3.82], [6.22, 3.29, 4.06], [1.8, 8.23, 9.59], [10.52, 8.83, 5.08], [1.33, 3.95, 6.09], [2.33, 10.93, 9.24], [8.33, 4.54, 5.46], [7.68, 3.94, 9.72], [4.67, 0.87, 8.21], [9.88, 4.04, 7.83], [4.24, 9.05, 7.85], [8.77, 1.53, 10.45], [8.94, 2.96, 3.15], [2.11, 9.26, 4.27], [3.62, 2.18, 6.17], [10.55, 10.43, 7.34], [1.91, 1.2, 4.81], [0.68, 1.73, 7.81], [6.31, 3.07, 7.05], [8.22, 6.0, 7.92], [4.43, 5.64, 3.05], [10.27, 4.77, 1.51], [5.72, 10.27, 1.58], [2.86, 2.51, 9.81]], "O": [[0.87, 6.49, 0.17], [5.72, 9.65, 10.02], [5.83, 2.55, 9.79], [3.02, 4.09, 1.1], [3.37, 9.54, 0.29], [6.52, 7.19, 4.03], [1.34, 0.02, 2.38], [8.95, 8.22, 7.19], [10.5, 6.05, 6.31], [10.77, 4.75, 4.16], [0.77, 9.93, 0.4], [5.85, 0.7, 5.75], [1.39, 6.72, 4.97], [4.86, 7.2, 9.73], [9.84, 5.67, 10.07], [3.53, 6.46, 7.57], [5.25, 4.87, 8.7], [6.83, 8.05, 8.2], [2.92, 10.84, 6.52], [3.85, 11.04, 3.4], [10.21, 2.62, 5.64], [0.3, 1.34, 10.4], [0.85, 4.04, 10.47], [8.32, 8.59, 3.45], [10.51, 9.6, 2.35], [1.82, 8.38, 6.78], [4.57, 0.76, 10.98], [3.02, 5.29, 9.87], [10.47, 7.11, 3.01], [1.58, 5.66, 2.65], [4.05, 8.51, 2.95]], "Si": [[10.92, 5.16, 0.1], [9.47, 3.57, 4.52], [8.95, 4.87, 9.04], [2.0, 9.66, 10.42], [6.67, 4.08, 5.59], [4.14, 5.98, 8.97], [3.56, 10.61, 7.99], [3.37, 7.9, 6.84], [2.43, 2.89, 5.12], [4.38, 1.66, 9.68], [2.96, 4.86, 2.56], [4.8, 4.24, 4.04], [9.18, 5.25, 6.75], [4.8, 10.23, 0.15], [5.05, 6.59, 4.42], [7.48, 2.54, 10.74], [9.48, 9.58, 6.34], [7.4, 2.51, 3.06], [6.62, 0.59, 1.88], [2.46, 3.98, 10.63], [6.34, 3.73, 8.64], [1.07, 8.35, 5.32], [0.65, 5.41, 5.45], [4.94, 9.86, 3.09], [1.57, 1.43, 9.31], [11.05, 3.1, 6.96], [5.18, 1.74, 6.76], [10.98, 5.62, 2.68], [5.47, 8.48, 8.92], [2.21, 10.93, 3.73], [9.93, 8.56, 3.48], [7.01, 10.94, 4.9]]}}, "density": {"method": "The volume that VASP's r²SCAN+rVV10 gave after the learned potential's quench.", "known_error": "It was 4% from the measured density (root mean square) in 45 oxide glasses and dense films.", "g_per_cm3": 2.34}, "thermal_conductivity": {"method": "Calculated by the harmonic theory of Allen and Feldman, in r²SCAN+rVV10 without spin, by our plane-wave PAW DFT code. That relaxed the cell's atoms again at its volume, to 0.003 eV/Å, and found its force constants by perturbation theory, at 500 eV and Γ. They were interpolated to 4×4×4 wavevectors, with the long-ranged forces of the Born charges. A mode's diffusivity sums its couplings to the others by the heat flux, and we gave that sum's delta function a Gaussian's standard deviation of 1.7 meV, which is four spacings of the lower half of the modes. The modes have Bose–Einstein statistics, and the structure is frozen at every temperature. Anharmonicity, the long free paths of sound waves, any electrons' heat and a film's interfaces are left out.", "known_error": "It usually reads low, and it failed its check on films. For about 55 bulk oxide glasses at room temperature, it gave a median 0.8 of the measured value, and 0.65 to 1.1 for eight in ten. About a quarter of those were measured as diffusivities, which we multiplied by our own heat capacities. For 19 oxide and nitride films the median was 0.8 too, but that range was 0.5 to 1.6, and it predicted the changes between one laboratory's films no better than assuming none. In–Zn and In–Ga–Zn oxides read 0.45 to 0.75, and no oxide of Hf or Zr could be checked. Other temperatures are nearly unchecked, and the cold values can be much lower still, as Si₃N₄'s was at 100 K.", "at_300_k_w_per_m_k": 0.93, "along_x_y_and_z_at_300_k_w_per_m_k": [1.01, 0.903, 0.876], "by_temperature_w_per_m_k": {"100 K": 0.398, "150 K": 0.596, "200 K": 0.742, "250 K": 0.849, "300 K": 0.93, "400 K": 1.04, "500 K": 1.11, "600 K": 1.15}}, "dielectric_response": {"method": "Perturbation theory in r²SCAN+rVV10 by our DFT code, on a shifted 2×2×2 mesh, with the ions' part from the harmonic modes at Γ. One soft mode can dominate that part in a cell.", "known_error": "These weren't themselves checked against measurements. In 356 oxide cells both constants were a median 2% above those of a method in VASP, whose static constant erred by about 25% against measured oxides. That one was 1.6 to 1.8 times too high for five of nine films with much La or Zr, and only 0.4 to 0.6 of the four highest measured constants, those of Nb₂O₅, SrTa₂O₆, LaLuO₃ and a bismuth borate.", "electronic_dielectric_constant": 2.81, "static_dielectric_constant": 5.14, "mean_born_charges_e": {"B": 1.96, "N": -2.06, "O": -1.81, "Si": 3.19}}, "notes_on_the_results": {"caution": ["In this cell, as last relaxed in r²SCAN+rVV10 by our DFT code, boron has only two neighbours within 2 Å at 3 of 8 sites. The learned potential's fast quench often leaves such atoms, which a real glass needn't have. In r²SCAN+rVV10, cells with them typically have a harmonic mode at 1,800 to 2,100 cm⁻¹, which cells without them lack."]}, "run_times": ["r²SCAN+rVV10 relaxation, perturbation theory with a field and Allen–Feldman sums in our DFT code (101 atoms): 349 s on 16 vCPUs (AMD EPYC)."]}